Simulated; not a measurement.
{"formula": "Cs5I3Br2", "space_group": "C2/m", "property": "refractive index and optical absorption", "method": {"name": "r²SCAN+rVV10 by independent particles, moved to HSE06's gap, without excitons, local fields, phonons or spin–orbit coupling", "program": "dft", "known_error": "In our tests on 54 crystals with direct gaps over 1.2 eV, it missed the refractive index measured below the gap by 3% on average, while Abbe numbers were about a quarter too high, and absorption near the edge was often only half the measured."}, "notes": ["If p, d or f levels of I form a band edge, spin–orbit coupling mixes them, which can shrink the spread between polarisations.", "The onsets rest on HSE06's gap, which is too narrow in such halides, and leave out excitons, which lower a real edge and so take back part of that error. In our tests on five, that gap lay from 1.5 eV under the measured edge of absorption to 0.3 above it.", "The remaining notes are on the crystal's structure and ground state.", "The gap of a halide in r²SCAN+rVV10 is typically 25 to 35% too narrow, by our tests.", "With spin–orbit coupling a gap in r²SCAN+rVV10 is usually too narrow, so it needn't be nearer the real one than the gap without."], "caution": "Some of these results are doubtful; see the notes after them.", "structure": {"cell": {"a": 17.534, "b": 5.305, "c": 12.946, "beta": 119.46}, "sites": [["Cs", "2a", 0, 0, 0], ["Cs", "4i", 0.1949, 0, 0.8166], ["Cs", "4i", 0.4036, 0, 0.6122], ["I", "2c", 0, 0, 0.5], ["I", "4i", 0.2085, 0, 0.2973], ["Br", "4i", 0.4027, 0, 0.0937]], "relaxed_in": "r²SCAN+rVV10", "starting_structure": "a calculated one from the Alexandria database"}, "values": {"refractive_index_at_long_wavelengths": 1.67, "electronic_permittivity": 2.8, "refractive_index_at_589_nm": 1.71, "birefringence_at_long_wavelengths": 0.002, "birefringence_at_589_nm": 0.003, "abbe_number": 30, "onset_of_direct_absorption_at_1_per_μm_eV": 5.02, "onset_above_band_gap_eV": 0.06, "onset_of_direct_absorption_at_10_per_μm_eV": 5.53, "direct_absorption_at_589_nm_per_μm": 0, "efficiency_of_an_ideal_solar_cell_0.5_μm_thick_by_direct_absorption_percent": 0.0}, "ground_state": {"method": "r²SCAN+rVV10", "program": "dft", "energy_above_hull_meV_per_atom": 46, "magnetic_order": "none"}, "notes_on_the_results": {"notes": ["Every transition is moved up by 0.57 eV, which makes the least direct gap 4.96 eV, as in HSE06. That is also its band gap.", "The transition across r²SCAN+rVV10's least direct gap, at Γ, is allowed: its Kane energy 2|p|²/m is 2.98 eV, as a mean over polarisations. That is summed over the 2 transitions within about 0.03 eV of the lowest. Another strong transition lies only 0.12 eV higher, and isn't counted.", "Some polarisation reaches 1 per μm at 4.99 eV, and at 5.09 eV all of them do, a spread of 0.11 eV. The first polarisation lies along b and the last at 10° from c, 90° apart.", "Up to 12 eV, the mean ε₂, smoothed by 0.1 eV, has peaks of 3.5 at 7.2 eV and 4.3 at 8.6 eV.", "Spin–orbit coupling, which is left out, narrows the least direct gap by 0.33 eV, and may move the onsets by as much."]}, "run_times": {"this_property": ["HSE06 single point with band energies (10 atoms, 16 k-points, bands at 4 k-points): 19 s on 16 vCPUs (Intel Xeon).", "r²SCAN+rVV10 single point with independent-particle optics (10 atoms, 36 k-points, 140 bands, k·p interpolation between the k-points): 93 s on 4 vCPUs (Intel Xeon).", "r²SCAN+rVV10 single point with independent-particle optics (10 atoms, 36 k-points, 1 k-point for the optics, 37 empty bands): 49 s on 4 vCPUs (Intel Xeon).", "Together these used 15 vCPU-minutes."]}}